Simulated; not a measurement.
{"material": "amorphous SiO₂/largely crystalline HfO₂ with an oxide layer of 75% Nb and 25% Ba", "family": "dipole layers between amorphous silica and largely crystalline hafnia", "design": {"dopant": "Nb", "codopant": "Ba", "share": 25}, "added_cations_1e14_per_cm2": {"Ba": 1.81, "Nb": 5.44}, "method": "Learned potentials made this structure. NEP89 quenched the two films, and PET-MAD relaxed them, and then, with every mass set to 25 u, melted the middle of the stack at 5000 K, held it at 3200 K for 4.5 ps, cooled it to 1400 K in 9 ps and then to 100 K, and relaxed it. r²SCAN at 500 eV (PAW, Γ point, dipole correction) then relaxed it for up to 12 steps, towards 0.12 eV/Å. Atoms tagged 0 stayed where the potentials put them, and those tagged 2 moved as one body. The undoped stacks' and crystalline oxides' values were calculated beforehand in the DFT code, with the same PAW files. A threshold shift is the vacuum step of a blank, which is the same stack with a layer of HfO₂, less this stack's.", "check_against_measurements": "This method missed its check: for six elements, differences between mean shifts were 0.32 V off, where 0.25 was allowed and predicting no change gives 0.44. That supports a large change's direction, and not its size. The other quantities are unchecked. No measured shift was compared for Ba. No measured shift was compared for Nb.", "limits": "There is no silicon channel, gate metal or fixed charge, and the layer was put at the interface by hand. The potentials have no explicit long-range electrostatics. PET-MAD's energies favour large dipoles more than r²SCAN's do, so it probably exaggerates differences between layers. The slab's free faces can set its gap. The melt's height is fixed by an assumed volume for each oxide, which the added thickness mostly repeats.", "note": "This is one small glass. Its step scatters from glass to glass by 0.6 to 1.2 V, depending on the layer, so only the mean of many is a prediction. A state's shares are as the DFT code divides it among the atoms, and another division would give other shares.", "zero_of_the_shifts": "The blank only adds HfO₂ to HfO₂, which should shift nothing, yet its vacuum step lies 0.26 ± 0.05 V from that of the stack with no layer, for an unknown cause. So the zero of these shifts is unsure by about that much, and those from the blank were mostly more negative than the measured ones.", "threshold_shift_of_all_cells_V": {"mean": -0.672, "standard_error": 0.066, "cells": 127, "mean_from_the_stack_with_no_layer": -0.406}, "r2SCAN": {"vacuum_step_hafnia_less_silica_eV": -1.399, "slab_gap_eV": 3.353, "highest_filled_state_shares": {"Si": 0.0, "O": 0.96, "Hf": 0.02, "Nb": 0.02, "Ba": 0.01}, "lowest_empty_state_shares": {"Si": 0.0, "O": 0.33, "Hf": 0.07, "Nb": 0.6, "Ba": 0.0}, "threshold_shift_V": -0.145, "largest_force_left_eV_per_angstrom": 0.489, "dopants": {"Ba": {"effective_coordination_number": 5.86, "oxygen_bond_angstrom": 2.751, "share_of_its_oxygens_on_Si": 0.0, "share_of_its_oxygens_on_Hf": 0.6}, "Nb": {"effective_coordination_number": 4.74, "oxygen_bond_angstrom": 1.92, "share_of_its_oxygens_on_Si": 0.07, "share_of_its_oxygens_on_Hf": 0.63}}, "Si_O_Si_bridges": 47, "oxygens_on_one_Si": 2, "O_O_bonds": 0}, "structure_from_the_learned_potentials": {"cell_angstrom": [10.5, 10.5, 30.0], "elements": "Si O Si Si Si O O O O Si O O Si O O O O O Si O O Si O O Si Si O Si O Si O O O O Si O O Si O Si O O O Si Si O Si Si Si O Si O O O Si O O O O O O O O Si O O O O O Si O O Hf O Hf O O O O O O Hf O O O Hf Hf O Hf O O Hf Hf Hf O O Hf O Hf O O Hf Hf Hf O Hf O O O Hf O O Hf Hf Hf O O O O O O Hf O O Hf O O O O O O O O O O Hf O O Hf Hf O O O O O O O Nb Ba O Ba Nb O Nb Nb O O O O O O O O O Nb O O O Nb", "tags": "0000100111000100000111001101100111011011100001101100001110011011110010002212121222122121222221112111211221222211221221211221112222211111121111111111111111111111111111111", "positions_angstrom": [[8.664, 9.329, 6.36], [10.185, 8.838, 6.3], [7.684, 6.596, 6.214], [7.259, 2.282, 8.639], [8.979, 8.56, 11.28], [2.057, 10.131, 6.282], [5.978, 1.662, 7.846], [2.797, 5.444, 11.33], [4.47, 7.406, 12.063], [2.801, 2.39, 9.194], [9.453, 3.037, 5.367], [3.985, 9.291, 7.757], [4.941, 5.082, 6.387], [10.303, 0.189, 9.432], [10.035, 4.465, 7.616], [1.264, 8.725, 8.345], [8.048, 9.364, 7.88], [1.68, 3.224, 8.413], [7.469, 8.053, 8.68], [3.711, 9.834, 12.715], [3.579, 7.313, 9.609], [2.134, 9.957, 12.307], [6.226, 5.941, 5.87], [8.746, 0.332, 5.75], [5.28, 4.365, 9.3], [4.008, 6.394, 10.893], [8.416, 2.32, 7.524], [9.246, 0.845, 10.498], [4.171, 3.197, 9.452], [5.539, 1.998, 6.3], [4.389, 0.881, 6.029], [0.543, 6.237, 12.341], [10.362, 8.279, 10.477], [7.893, 1.439, 9.863], [3.386, 0.126, 7.071], [2.193, 2.028, 10.628], [0.538, 4.913, 10.081], [2.026, 5.938, 6.234], [8.795, 10.157, 11.508], [4.919, 8.976, 11.969], [6.761, 3.707, 9.223], [6.88, 1.986, 5.377], [7.811, 8.13, 5.612], [4.512, 8.522, 9.058], [0.859, 4.606, 8.53], [10.064, 1.95, 11.351], [1.116, 2.148, 11.816], [1.22, 8.806, 6.724], [1.25, 5.064, 11.54], [5.232, 5.396, 10.534], [9.922, 4.499, 5.987], [8.8, 5.603, 5.591], [1.813, 5.718, 7.835], [5.887, 7.891, 8.539], [0.282, 7.525, 13.266], [1.171, 3.664, 12.376], [1.627, 5.458, 17.198], [4.932, 5.23, 7.99], [3.539, 5.602, 5.768], [1.977, 9.776, 10.693], [1.563, 0.915, 12.796], [0.9, 5.006, 5.47], [4.899, 9.419, 10.387], [0.756, 9.382, 9.702], [7.84, 8.01, 10.264], [9.21, 7.953, 12.792], [4.967, 3.49, 6.076], [1.839, 7.519, 5.981], [6.051, 10.142, 15.191], [8.409, 1.913, 5.953], [7.998, 6.759, 7.828], [3.024, 1.074, 8.314], [6.195, 5.252, 23.108], [7.306, 3.502, 22.817], [4.719, 0.151, 20.442], [10.028, 10.5, 22.62], [0.787, 3.475, 18.875], [7.637, 1.753, 24.631], [8.682, 1.639, 20.507], [4.828, 1.75, 24.583], [10.027, 3.495, 22.615], [3.53, 10.499, 24.206], [0.502, 7.074, 14.766], [2.058, 10.499, 22.814], [7.308, 0.004, 22.818], [9.658, 0.001, 16.853], [0.943, 1.749, 23.096], [6.004, 5.244, 20.965], [0.945, 8.749, 23.099], [2.386, 8.75, 24.629], [2.386, 1.752, 24.622], [8.782, 3.5, 24.204], [0.945, 5.248, 23.098], [9.906, 3.46, 20.465], [7.255, 5.111, 17.28], [8.219, 6.89, 19.081], [6.196, 8.754, 23.106], [6.209, 0.09, 19.073], [9.776, 7.125, 20.451], [4.601, 5.413, 16.433], [4.779, 0.002, 22.623], [1.9, 5.358, 19.271], [0.737, 3.401, 16.639], [8.782, 0.002, 24.206], [7.639, 5.251, 24.633], [1.936, 1.364, 19.205], [10.08, 1.75, 24.576], [4.829, 5.251, 24.582], [2.057, 6.999, 22.815], [6.192, 1.753, 23.107], [3.223, 10.306, 19.155], [0.544, 6.933, 18.926], [3.531, 6.999, 24.207], [3.528, 3.499, 24.206], [9.851, 10.4, 20.558], [10.025, 6.998, 22.616], [4.829, 8.749, 24.579], [8.548, 3.639, 18.94], [2.386, 5.249, 24.628], [8.679, 5.216, 20.775], [5.916, 1.809, 20.973], [8.785, 7.0, 24.207], [7.639, 8.756, 24.633], [8.147, 1.371, 17.426], [4.572, 3.546, 20.471], [3.54, 4.093, 18.66], [4.778, 7.0, 22.623], [10.08, 5.248, 24.572], [4.778, 3.5, 22.624], [2.058, 3.501, 22.811], [10.081, 8.745, 24.575], [6.052, 3.535, 19.062], [0.535, 8.76, 21.02], [5.487, 8.698, 20.793], [0.714, 1.734, 20.958], [6.987, 8.606, 18.792], [3.423, 1.914, 20.515], [7.307, 7.003, 22.823], [7.28, 1.888, 19.09], [4.636, 6.791, 20.546], [0.18, 0.33, 18.77], [8.253, 9.225, 17.549], [0.042, 1.66, 16.108], [2.415, 3.608, 15.49], [8.787, 10.129, 14.923], [7.332, 7.39, 15.162], [9.456, 6.885, 16.754], [0.701, 7.236, 16.723], [7.515, 2.214, 15.117], [2.513, 2.054, 17.451], [3.651, 10.406, 16.245], [8.16, 5.605, 15.772], [0.665, 5.211, 20.926], [7.288, 9.097, 14.454], [4.24, 7.052, 17.317], [0.674, 9.105, 16.771], [8.492, 8.949, 20.369], [6.358, 9.138, 12.683], [5.05, 2.439, 16.254], [3.269, 7.018, 19.017], [2.911, 7.785, 16.329], [1.259, 8.799, 13.005], [5.374, 8.516, 17.353], [9.67, 4.365, 15.92], [7.364, 5.173, 19.305], [5.813, 6.613, 18.921], [3.367, 5.218, 20.854], [7.434, 4.657, 14.441], [3.804, 3.649, 16.728]]}, "structure_after_r2SCAN": {"cell_angstrom": [10.5, 10.5, 30.0], "elements": "Si O Si Si Si O O O O Si O O Si O O O O O Si O O Si O O Si Si O Si O Si O O O O Si O O Si O Si O O O Si Si O Si Si Si O Si O O O Si O O O O O O O O Si O O O O O Si O O Hf O Hf O O O O O O Hf O O O Hf Hf O Hf O O Hf Hf Hf O O Hf O Hf O O Hf Hf Hf O Hf O O O Hf O O Hf Hf Hf O O O O O O Hf O O Hf O O O O O O O O O O Hf O O Hf Hf O O O O O O O Nb Ba O Ba Nb O Nb Nb O O O O O O O O O Nb O O O Nb", "tags": "0000100111000100000111001101100111011011100001101100001110011011110010002212121222122121222221112111211221222211221221211221112222211111121111111111111111111111111111111", "positions_angstrom": [[8.664, 9.329, 6.36], [10.185, 8.838, 6.3], [7.684, 6.596, 6.214], [7.259, 2.282, 8.639], [8.879, 8.543, 11.236], [2.057, 10.131, 6.282], [5.978, 1.662, 7.846], [2.771, 5.445, 11.32], [4.428, 7.41, 12.059], [2.797, 2.381, 9.205], [9.453, 3.037, 5.367], [3.985, 9.291, 7.757], [4.941, 5.082, 6.387], [10.196, 0.153, 9.331], [10.035, 4.465, 7.616], [1.264, 8.725, 8.345], [8.048, 9.364, 7.88], [1.68, 3.224, 8.413], [7.469, 8.053, 8.68], [3.417, 9.76, 12.694], [3.586, 7.296, 9.591], [1.862, 9.912, 12.333], [6.226, 5.941, 5.87], [8.746, 0.332, 5.75], [5.274, 4.363, 9.302], [3.994, 6.388, 10.893], [8.416, 2.32, 7.524], [9.204, 0.825, 10.447], [4.164, 3.194, 9.46], [5.539, 1.998, 6.3], [4.389, 0.881, 6.029], [0.562, 6.215, 12.454], [10.21, 8.21, 10.355], [7.828, 1.415, 9.866], [3.386, 0.126, 7.071], [2.198, 1.989, 10.641], [0.525, 4.945, 10.079], [2.026, 5.938, 6.234], [8.807, 10.144, 11.482], [4.706, 9.019, 11.998], [6.759, 3.712, 9.209], [6.88, 1.986, 5.377], [7.811, 8.13, 5.612], [4.512, 8.522, 9.058], [0.859, 4.606, 8.53], [10.047, 1.968, 11.208], [1.06, 2.146, 11.77], [1.22, 8.806, 6.724], [1.224, 5.08, 11.553], [5.219, 5.382, 10.547], [9.922, 4.499, 5.987], [8.8, 5.603, 5.591], [1.813, 5.718, 7.835], [5.887, 7.891, 8.539], [0.005, 7.483, 13.275], [1.136, 3.653, 12.337], [0.346, 5.772, 17.213], [4.932, 5.23, 7.99], [3.539, 5.602, 5.768], [1.747, 9.75, 10.729], [1.377, 0.915, 12.811], [0.9, 5.006, 5.47], [4.801, 9.434, 10.406], [0.62, 9.343, 9.654], [7.693, 8.04, 10.276], [9.017, 7.81, 12.655], [4.967, 3.49, 6.076], [1.839, 7.519, 5.981], [4.838, 10.667, 15.157], [8.409, 1.913, 5.953], [7.998, 6.759, 7.828], [3.024, 1.074, 8.314], [4.776, 5.666, 23.082], [5.887, 3.916, 22.791], [3.383, 0.54, 20.405], [8.609, 10.914, 22.594], [-0.563, 3.869, 18.874], [6.218, 2.167, 24.605], [7.332, 2.052, 20.498], [3.409, 2.164, 24.557], [8.608, 3.909, 22.59], [2.111, 10.913, 24.18], [-0.137, 7.154, 14.811], [0.639, 10.913, 22.788], [5.889, 0.418, 22.792], [8.4, 0.418, 16.855], [-0.476, 2.163, 23.071], [4.634, 5.673, 20.911], [-0.474, 9.163, 23.073], [0.967, 9.164, 24.603], [0.966, 2.166, 24.597], [7.364, 3.913, 24.178], [-0.474, 5.662, 23.072], [8.54, 3.872, 20.434], [5.903, 5.532, 17.27], [6.905, 7.317, 18.977], [4.776, 9.168, 23.08], [4.871, 0.455, 19.015], [8.44, 7.525, 20.361], [3.236, 5.83, 16.402], [3.36, 0.416, 22.598], [0.578, 5.734, 19.278], [-0.594, 3.809, 16.607], [7.363, 0.416, 24.18], [6.22, 5.664, 24.608], [0.621, 1.803, 19.195], [8.661, 2.164, 24.55], [3.41, 5.665, 24.556], [0.638, 7.413, 22.79], [4.773, 2.167, 23.081], [1.894, 10.733, 19.119], [-0.804, 7.288, 18.851], [2.112, 7.412, 24.182], [2.109, 3.913, 24.181], [8.531, 10.839, 20.521], [8.606, 7.412, 22.59], [3.41, 9.163, 24.553], [7.189, 4.033, 18.919], [0.967, 5.663, 24.602], [7.307, 5.655, 20.704], [4.563, 2.206, 20.928], [7.366, 7.414, 24.181], [6.22, 9.17, 24.607], [6.868, 1.674, 17.493], [3.22, 3.963, 20.441], [2.222, 4.508, 18.662], [3.358, 7.414, 22.597], [8.662, 5.662, 24.547], [3.358, 3.914, 22.598], [0.639, 3.915, 22.785], [8.662, 9.159, 24.549], [4.71, 3.934, 19.031], [-0.86, 9.153, 20.989], [4.111, 9.116, 20.824], [-0.648, 2.15, 20.936], [5.688, 9.015, 18.57], [2.075, 2.326, 20.517], [5.888, 7.417, 22.797], [5.931, 2.279, 19.096], [3.279, 7.224, 20.523], [-1.097, 0.726, 18.755], [6.763, 9.514, 17.05], [-1.178, 2.008, 16.132], [1.078, 3.982, 15.436], [7.67, 10.645, 14.931], [5.941, 7.653, 15.185], [8.282, 7.204, 16.359], [-0.496, 7.584, 16.666], [6.227, 2.571, 15.05], [1.22, 2.499, 17.454], [2.393, 10.851, 16.191], [6.785, 5.954, 15.697], [-0.719, 5.643, 20.897], [6.182, 9.506, 14.888], [2.945, 7.449, 17.311], [-0.686, 9.437, 16.764], [7.175, 9.477, 20.054], [5.969, 9.394, 12.915], [3.718, 2.876, 16.201], [1.929, 7.414, 19.001], [1.604, 8.26, 16.421], [0.963, 8.804, 13.089], [4.065, 8.93, 17.207], [8.27, 4.621, 15.902], [6.005, 5.584, 19.238], [4.479, 7.113, 18.881], [2.008, 5.635, 20.859], [6.06, 4.994, 14.39], [2.452, 4.048, 16.689]]}, "run_times": ["melt and quench of 2 cells with the learned potential PET-MAD, 64 runs (169 atoms): 2,236 to 5,344 s each on 4 vCPUs (AMD EPYC, Intel Xeon).", "r²SCAN relaxation, 127 runs (169 atoms): 127 to 1,087 s each on 16 vCPUs (AMD EPYC, Intel Xeon).", "HSE06 single point, 4 runs (169 atoms): 777 to 958 s each on 16 vCPUs (Intel Xeon)."]}